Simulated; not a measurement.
{"formula": "KBa2AcS4", "space_group": "P2/m", "property": "refractive index and optical absorption", "method": {"name": "r²SCAN+rVV10 by independent particles, moved to HSE06's gap, without excitons, local fields, phonons or spin–orbit coupling", "program": "dft", "known_error": "In our tests on 54 crystals with direct gaps over 1.2 eV, it missed the refractive index measured below the gap by 3% on average, while Abbe numbers were about a quarter too high, and absorption near the edge was often only half the measured."}, "notes": ["The onsets share the error of HSE06's gap. In our tests on 150 semiconductors to which it gave 1 to 4 eV, HSE06 missed the measured gap by 0.3 eV on average, and was up to about 1 eV too narrow in ionic ones.", "The remaining notes are on the crystal's structure and ground state.", "The gap in r²SCAN+rVV10 is typically 20 to 30% too narrow, by our tests."], "values": {"refractive_index_at_long_wavelengths": 2.12, "electronic_permittivity": 4.49, "refractive_index_at_589_nm": 2.22, "refractive_index_at_589_nm_by_polarisation": {"at 42° from c": 2.19, "along b": 2.21, "at 23° from a": 2.26}, "birefringence_at_long_wavelengths": 0.055, "birefringence_at_589_nm": 0.071, "abbe_number": null, "onset_of_direct_absorption_at_1_per_μm_eV": 3.18, "onset_above_band_gap_eV": 0.65, "onset_of_direct_absorption_at_10_per_μm_eV": 3.6, "direct_absorption_at_589_nm_per_μm": 0, "efficiency_of_an_ideal_solar_cell_0.5_μm_thick_by_direct_absorption_percent": 5.7}, "structure": {"cell": {"a": 7.671, "b": 4.467, "c": 7.686, "beta": 108.76}, "sites": [["K", "1a", 0, 0, 0], ["Ba", "1e", 0.5, 0.5, 0], ["Ba", "1g", 0.5, 0, 0.5], ["Ac", "1f", 0, 0.5, 0.5], ["S", "2m", 0.2363, 0, 0.735], ["S", "2n", 0.2472, 0.5, 0.2665]], "relaxed_in": "r²SCAN+rVV10", "starting_structure": "a calculated one from the Alexandria database"}, "ground_state": {"method": "r²SCAN+rVV10", "program": "dft", "energy_above_hull_meV_per_atom": 42, "magnetic_order": "none"}, "notes_on_the_results": {"notes": ["Every transition is moved up by 0.59 eV, which makes the least direct gap 2.53 eV, as in HSE06. That is also its band gap.", "The transition across r²SCAN+rVV10's least direct gap, at Γ, is weak: its Kane energy 2|p|²/m is 0.12 eV, as a mean over polarisations. The first transition at that point whose mean Kane energy is 1 eV or more lies 0.92 eV higher.", "Direct absorption that is under 1 per μm, but can still matter in a thick piece, begins at the least direct gap of 2.53 eV.", "Some polarisation reaches 1 per μm at 3.12 eV, and at 3.22 eV all of them do, a spread of 0.10 eV. The first polarisation lies along b and the last perpendicular to the ab plane, 90° apart.", "Up to 10 eV, the mean ε₂, smoothed by 0.1 eV, has a peak of 7.2 at 6.7 eV.", "The mean index rises by 0.1015 from 656 to 486 nm, for an Abbe number of 12.0, which doesn't count, since the crystal absorbs at or near those wavelengths.", "Sunlight (AM1.5G) offers 5.8 mA/cm² above the band gap of 2.53 eV, of which a film 500 nm thick on a mirror, with no reflection at its front, absorbs 2.8. With only the radiative loss of a perfect absorber with that gap, a film's efficiency would be 5.7%."]}, "run_times": {"this_property": ["HSE06 single point with band energies (8 atoms, 45 k-points, bands at 9 k-points): 29 s on 16 vCPUs (Intel Xeon).", "r²SCAN+rVV10 single point with independent-particle optics, 2 runs (8 atoms, 80 k-points): 35 s (1 k-point for the optics, 38 empty bands) and 10 min (66 empty bands, k·p interpolation between the k-points) on 4 vCPUs (Intel Xeon).", "Together these used 50 vCPU-minutes."]}}